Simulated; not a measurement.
{"formula": "CsCaCl3", "space_group": "Pm-3m", "property": "an insulator's gap by self-consistent GW, the same whatever the starting functional", "method": {"name": "QSGW, starting from the crystal as relaxed in r²SCAN+rVV10", "program": "VASP 6.6.1; our DFT code", "as_run": ["QSGW, by VASP on top of our DFT code's G₀W₀, on the structure that r²SCAN+rVV10 relaxed in our DFT code, without spin–orbit coupling or phonons. Starting from HSE06, the levels and orbitals are iterated in both G and the screening."], "by_quantity": ["band gap, least direct gap: QSGW"], "in_general": "Quasiparticle self-consistent GW iterates the levels and orbitals until they reproduce themselves, so it doesn't depend on the starting functional. Its screening lacks the attraction between electrons and holes and is too weak, so its gaps were 0.55 eV wider than measured ones on average over 154 crystals (Großmann and colleagues, 2025). Spin–orbit coupling and phonons, which both narrow gaps, are left out. Our DFT code calculates the first step and VASP the further cycles. Our own scripts extrapolate the first step in plane waves and k-points, add the cycles' change, corrected for their coarse mesh, and interpolate onto denser bands."}, "notes": ["QSGW, by VASP on top of our DFT code's G₀W₀, on the structure that r²SCAN+rVV10 relaxed in our DFT code, without spin–orbit coupling or phonons. Starting from HSE06, the levels and orbitals are iterated in both G and the screening."], "values": {"band_gap_by_QSGW_in_eV": 9.77, "least_direct_gap_by_QSGW_in_eV": 9.92}, "structure": {"cell": {"a": 5.367}, "sites": [["Cs", "1a", 0, 0, 0], ["Ca", "1b", 0.5, 0.5, 0.5], ["Cl", "3c", 0, 0.5, 0.5]], "relaxed_in": "r²SCAN+rVV10", "starting_structure": "the ideal cubic perovskite, at the Materials Project's calculated volume"}, "notes_on_the_results": {"notes": ["Band gap by QSGW: 9.77 eV, indirect, from R to Γ. The least direct gap is 9.92 eV, at Γ.", "Between the two edge states HSE06 gives a gap of 6.85 eV, one step of GW from it gives 8.75 and QSGW gives 9.77."], "on_the_method": {"caveats": ["The numerical error is about ±0.11 eV, its largest part from the first step's extrapolations."], "uncertainty_of_the_calculation": {"band gap": "0.11 eV"}}}, "run_times": {"this_calculation": ["Our DFT code, G₀W₀@HSE06 quasiparticle energies with their ground state, 2 runs (5 atoms, 371 bands, 100 eV screening cutoff): 26 s (16 k-points) and 30 s (32 k-points) on 4 vCPUs (AMD EPYC).", "Our DFT code, G₀W₀@r²SCAN quasiparticle energies with their ground state, 3 runs (5 atoms, 2 k-points): from 12 s (371 bands, 100 eV screening cutoff) to 28 s (1,491 bands, 260 eV screening cutoff) on 4 vCPUs (AMD EPYC), summing to 56 s.", "Our DFT code, G₀W₀@r²SCAN quasiparticle energies with their ground state (5 atoms, 2 k-points, 2,828 bands, 400 eV screening cutoff): 18 s on 16 vCPUs (AMD EPYC).", "Our DFT code, r²SCAN+rVV10 single point with band energies (5 atoms, 54 k-points, bands at 3 k-points): 7 s on 4 vCPUs (AMD EPYC)."]}}